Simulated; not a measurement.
{"formula": "YOBr", "space_group": "P4/nmm", "property": "band gap under pressure", "method": {"name": "r²SCAN+rVV10, from cells of slightly less and more volume with the shape and atoms relaxed, at 0 K", "program": "dft", "known_error": "In our tests of r²SCAN on nine mostly stiff crystals without moments, the gap's dE/d ln V was on average 1.0 eV from the measured one and its dE/dP 7 meV per GPa, though a soft crystal's error per GPa can be many times that."}, "notes": ["Its molecules, chains or layers are only weakly bound to one another, so the modulus, and any slope per GPa, is rough.", "The remaining notes are on the crystal's structure and ground state.", "The gap in r²SCAN+rVV10 is typically 20 to 30% too narrow, by our tests."], "caution": "Some of these results are doubtful; see the notes after them.", "values": {"gap_slope_with_pressure_meV_per_GPa": null, "gap_slope_with_log_volume_eV": null, "least_direct_gap_slope_with_log_volume_eV": null, "hydrostatic_bulk_modulus_GPa": 26.8}, "structure": {"origin_choice": 2, "cell": {"a": 3.832, "c": 8.22}, "sites": [["Y", "2c", 0.25, 0.25, 0.137], ["O", "2a", 0.75, 0.25, 0], ["Br", "2c", 0.25, 0.25, 0.6649]], "relaxed_in": "r²SCAN+rVV10", "starting_structure": "a calculated one from the Materials Project"}, "ground_state": {"method": "r²SCAN+rVV10", "program": "dft", "energy_above_hull_meV_per_atom": 0, "band_gap_eV": 4.9, "magnetic_order": "none"}, "notes_on_the_results": {"notes": ["With 2% less and more volume (steps of 0.02 in ln V), and the shape and atoms relaxed, the pressure changes by +0.59 and −0.49 GPa, which is a bulk modulus of 26.8 GPa. Each 1% of volume changes a by 0.05% and c by 0.91%.", "The r²SCAN+rVV10 gap changes by −36 meV when squeezed and by +48 meV when stretched. Those make no single slope. The squeezed side alone gives a dE/d ln V of 1.78 eV and the stretched side 2.38, and neither counts as a result.", "The least direct gap changes by −36 meV when squeezed and by +48 meV when stretched. Those make no single slope. The squeezed side alone gives a dE/d ln V of 1.78 eV and the stretched side 2.38, and neither counts as a result.", "The remaining notes are on the crystal's structure and ground state.", "Only estimates put some other structures of this formula higher, so one may still be lower. They rest partly on a stored DFT result in the DFT code's r²SCAN+D3, shifted by a fit to the scale of the DFT code's r²SCAN+rVV10, and partly on a structure that a learned potential relaxed, and DFT didn't."]}, "run_times": {"this_property": ["r²SCAN+rVV10 relaxation in a fixed cell, 5 runs (6 atoms, 294 k-points): from 12 s (4 steps) to 20 s (3 steps) on 4 vCPUs (Intel Xeon), summing to 71 s.", "r²SCAN+rVV10 single point with band energies, 3 runs (6 atoms, 72 k-points, bands at 26 k-points): 6 s each on 4 vCPUs (Intel Xeon), summing to 18 s.", "Together these used 5.9 vCPU-minutes."]}}